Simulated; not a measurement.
{"formula": "MnN2Cl2", "space_group": "C2/m", "property": "magnetocrystalline anisotropy and orbital moments", "method": {"name": "r²SCAN with spin–orbit coupling, in the projected form, by second variation", "program": "dft", "known_error": "On insulators with first-row d³ or high-spin d⁵ ions in our tests, it missed the measured anisotropy by up to 0.35 meV per magnetic atom. On eight of those in the DFT code, second variation missed by up to 0.13 meV, which was half of that crystal's measured value, and gave the wrong sign for one with a tiny anisotropy. r²SCAN has no unique form for spins that can tilt. On 60 random magnets with small cells, in the DFT code but with older PAW data and coarser k-meshes, the spin–orbit part in its multicollinear form, which we trust less, differed from the projected form's by a median of 21%, and had the other sign for 6. In the projected form, second variation came within 10% of self-consistent runs for 56 of the 58 of those that had both."}, "notes": ["These values belong to the calculated collinear order, which may well not be the real one, and another order would have others.", "The anisotropy is for 0 K, and includes the dipolar energy. We haven't tested the orbital moments against measurements.", "The remaining notes are on the crystal's structure and ground state.", "Without a U, the gap in r²SCAN+rVV10 of a compound with moments on an open d shell can be several times too narrow.", "r²SCAN+rVV10 can choose the wrong magnetic order, or give one to a crystal that really has none."], "caution": "Some of these results are doubtful; see the notes after them.", "values": {"anisotropy_constant_MJ_per_m3": 0.011, "anisotropy_energy_meV_per_magnetic_atom": 0.0075, "easy_axis": "[0.91 0 1]", "hard_axis": "b", "direction_is_clear_of_the_known_error": false, "orbital_moments_μB": {"spins along [0.91 0 1]": {"Mn": 0.005}, "spins along [1 0 −0.37]": {"Mn": 0.005}}}, "structure": {"cell": {"a": 6.36, "b": 3.653, "c": 9.273, "beta": 96.99}, "sites": [["Mn", "2a", 0, 0, 0], ["N", "4i", 0.0502, 0, 0.4561], ["Cl", "4i", 0.3594, 0, 0.151]], "relaxed_in": "r²SCAN+rVV10", "starting_structure": "a calculated one from the Alexandria database"}, "ground_state": {"method": "r²SCAN+rVV10", "program": "dft", "energy_above_hull_meV_per_atom": 5, "magnetic_order": "antiferromagnetic"}, "notes_on_the_results": {"notes": ["In the calculated order, spins are opposed in 2/3 of the Mn–Mn pairs at 3.66 Å. The real crystal's pattern can be another.", "Spin–orbit coupling is added to the collinear state by second variation. In r²SCAN the spin moments within atomic spheres are Mn ±4.44, Cl ±0.03 μB. Without spin–orbit coupling, and on a rough k-mesh, the gap is about 3.4 eV.", "The easiest direction comes out as [0.91 0 1]. Spins along [1 0 −0.37] cost 0.0075 meV per magnetic atom more, and along b, the hardest, 0.0753. The barrier between the first two is K = 0.0112 MJ/m³. K is less than semilocal functionals usually miss by in an insulator, so which direction is easier isn't settled.", "In meV per magnetic atom, the energy along [1 0 −0.37] less that along [0.91 0 1] is made of +0.0063 from spin–orbit coupling in second variation and +0.0012 from the dipolar fields between the atoms (without a sample's shape). Half the change in each element's spin–orbit energy is Mn +0.0030, N +0.0000, Cl +0.0032. That splits what two elements cause together equally between them, and would add up to the first part if second order were exact.", "Orbital moments are means over a site's atoms, projected on orthogonalised (Löwdin) atomic orbitals, in second variation, and positive where parallel to the atom's spin.", "The dipolar part is summed over the spin density of the run without spin–orbit coupling. It leaves out each atom's field on itself, taking an atom to be all the points that lie nearest to it. With touching spheres as the atoms, it would be +0.0022 meV per magnetic atom, in place of +0.0012.", "In its projected form, r²SCAN sees the spin density only along the direction that is being tested, so a tilt of the spins away from that direction has no exchange field.", "The finest k-mesh has 192 points, with a smearing of 0.05 eV. The directions are compared by their free energies at that smearing. The PAW data and the cutoff, of 561 eV, are the defaults of the DFT code.", "The remaining notes are on the crystal's structure and ground state.", "In its magnetic order, a distortion shifts atoms by up to 0.01 Å, which is averaged out in the structure that is given."]}, "run_times": {"this_property": ["r²SCAN single point (20 atoms, 24 k-points, spin-polarised): 15 s on 4 vCPUs (Intel Xeon).", "NumPy and SciPy, dipolar sum over the spin density: 12 s on 4 vCPUs (Intel Xeon).", "r²SCAN single point with force-theorem magnetic anisotropy, continued from the converged state, 2 runs (20 atoms, 24 k-points, spin-polarised): 55 s and 2.9 min (192-point k-mesh for the non-self-consistent bands) on 4 vCPUs (Intel Xeon).", "Together these used 17 vCPU-minutes."]}}